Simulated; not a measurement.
{"formula": "Ba4YbRu3O12", "space_group": "Cm", "property": "lattice thermal conductivity", "of": {"temperature_K": 600}, "method": {"name": "the phonons' Boltzmann equation with three-phonon, four-phonon and isotope scattering but none by electrons or spins, and wave-like tunnelling between branches, on forces from r²SCAN", "program": "The DFT code, phono3py 4.13 and FourPhonon 1.3, with our own scripts for the force constants", "known_error": "In our test of r²SCAN near 300 K on 7 crystals with such strongly damped phonons, it was typically a factor of 1.4 from the measured value, and mostly too low. None of those was a metal or a magnet, or held hydrogen."}, "notes": ["The crystal is taken as perfectly ordered, and any mixing of its elements on one kind of site, as in a solid solution, would usually lower the conductivity, and greatly if their masses differ widely.", "The conductivity is a mean over directions, for the perfect lattice as it is at 0 K, whether or not that survives to this temperature.", "The force constants were fitted to the forces in 68 randomly displaced supercells, without the long-range forces of Born charges, which need a gap.", "The forces are those of the antiferromagnetic state that was calculated, at 0 K. Heat that the spins carry is left out, and so is their scattering of phonons. That scattering would lower the lattice's part, above all where the spins are disordered.", "In r²SCAN the crystal has no gap, or one of under 0.1 eV. Heat that electrons carry, which is most of a good metal's, is left out, and so is their scattering of phonons. In our test, InAs, InSb and black phosphorus, whose calculated gaps are under 0.1 eV, came within 13% of their measured conductivities. Cu, TiC and θ-TaN came within 15% of the lattice's part in published calculations that have that scattering, but W was 4 times as high. Al was about 2 to 3.5 times as high as published even without it. TiN, HfN, TaC and NbC, which were checked for their high values, were 4 to 9 times as high as published lattice parts.", "The strongest bonds set the cubic forces' share, which says little of a loosely held atom.", "The carriers' medians are weighted by the heat that each mode carries, and that of the free path needn't be the product of the other two. These medians follow whichever modes still carry the heat, so more scattering can raise them.", "Branches are counted from the lowest at each wavevector.", "The phonons' mesh has 350 wavevectors, and a listed mode's share of the heat is that of all its equivalent wavevectors together. The modes nearest Γ also stand for the longer waves that the mesh misses, so their shares, and those of the lowest frequencies, depend on the mesh. The four-phonon rates are sampled at random, so the lifetime and share of a mode that is scattered mostly that way can be far off.", "Tunnelling between branches is in the conductivity, and is left out of the shares of the heat and of the medians.", "An element's sites are numbered in the order in which the structure lists them.", "The heat capacity and the diffusivity too are the vibrations' alone.", "The supercells' electrons are smeared by 0.2 eV, which weakens any anomaly that comes from the Fermi surface.", "Wavevectors q are in the reciprocal axes of the conventional cell.", "The values leave out spin–orbit coupling.", "The remaining notes are on the crystal's structure and ground state.", "The crystal's structure is within 0.1 Å of space group C2/m.", "r²SCAN binds trivalent Yb too weakly, by about 0.6 eV for each Yb atom beyond its usual error, and divalent YbCl₂ by 0.4, in our tests against measurement. It also puts Yb's filled 4f levels too high, which narrows the gap of a compound of divalent Yb or closes it.", "Beside the open 4f shell of trivalent Ce, Eu or Yb, the gap in r²SCAN usually opens at the 4f levels, and was 4 to 8 times too narrow in our tests on five oxides.", "The magnetic orders were compared without spin–orbit coupling, which is strong on Ru, and can change which is lowest.", "r²SCAN can choose the wrong magnetic order, or give one to a crystal that really has none."], "caution": "Some of these results are doubtful; see the notes after them.", "values": {"conductivity_W_per_m_K": 1.2, "conductivity_by_axis_W_per_m_K": {"a": 1.2, "b": 1.2, "c": 1.3}, "isotopically_pure_conductivity_W_per_m_K": 1.2, "conductivity_in_100_nm_grains_W_per_m_K": 1.1, "conductivity_by_axis_within_one_100_nm_grain_W_per_m_K": {"a": 1.1, "b": 1.1, "c": 1.2}, "frequency_below_which_heat_is_carried_in_100_nm_grains_cm-1": {"50%": 55, "90%": 203}, "percent_of_heat_by_the_lowest_three_branches_in_100_nm_grains": 57, "lattice_thermal_diffusivity_mm2_per_s": 0.45, "isochoric_heat_capacity_MJ_per_m3_K": 2.72, "heat_carriers": {"median_free_path_nm": 6.0, "median_speed_km_per_s": 2.3, "median_lifetime_ps": 2.5, "percent_of_heat_capacity_that_carries_half_the_heat": 0.83}, "frequency_below_which_heat_is_carried_cm-1": {"50%": 52, "90%": 194}, "percent_of_heat_by_frequency_cm-1": {"0 to 50": 47, "50 to 100": 23, "100 to 150": 14, "150 to 200": 6, "200 to 250": 3, "250 to 300": 1, "300 to 350": 1, "over 350": 4}, "percent_of_heat_by_branch": {"1": 18, "2": 21, "3": 22, "4": 2, "5": 3, "6": 1, "7 to 60": 33}, "modes_that_carry_the_most_heat": [{"branch": 3, "at": "q = (0, 0, 1/5)", "equivalent_wavevectors": 2, "frequency_cm-1": 37, "speed_km_per_s": 4.8, "lifetime_ps": 11, "percent_of_heat": 4.3}, {"branch": 3, "at": "q = (0, 1/7, 0)", "equivalent_wavevectors": 2, "frequency_cm-1": 41, "speed_km_per_s": 4.6, "lifetime_ps": 6.9, "percent_of_heat": 3.4}, {"branch": 3, "at": "q = (1/5, 0, 0)", "equivalent_wavevectors": 2, "frequency_cm-1": 36, "speed_km_per_s": 4.9, "lifetime_ps": 7.2, "percent_of_heat": 3.1}, {"branch": 3, "at": "q = (1/5, 1/7, 0)", "equivalent_wavevectors": 4, "frequency_cm-1": 52, "speed_km_per_s": 4.1, "lifetime_ps": 4.2, "percent_of_heat": 2.5}, {"branch": 3, "at": "q = (1/5, 0, −1/5)", "equivalent_wavevectors": 2, "frequency_cm-1": 36, "speed_km_per_s": 4.4, "lifetime_ps": 5.7, "percent_of_heat": 2.1}, {"branch": 1, "at": "q = (1/5, 1/7, −1/5)", "equivalent_wavevectors": 4, "frequency_cm-1": 28, "speed_km_per_s": 2.9, "lifetime_ps": 5.6, "percent_of_heat": 1.7}, {"branch": 2, "at": "q = (1/5, 0, 0)", "equivalent_wavevectors": 2, "frequency_cm-1": 20, "speed_km_per_s": 2.9, "lifetime_ps": 11, "percent_of_heat": 1.7}, {"branch": 2, "at": "q = (0, 1/7, 0)", "equivalent_wavevectors": 2, "frequency_cm-1": 22, "speed_km_per_s": 2.7, "lifetime_ps": 9.8, "percent_of_heat": 1.7}], "heat_capacity_weighted_anharmonic_linewidth_percent_of_frequency": 5.2, "cubic_forces_at_classical_thermal_displacements_percent_of_harmonic": 24, "four_phonon_percent_of_heat_carrying_phonons_scattering": 19, "tunnelling_percent_of_conductivity": 38}, "structure": {"cell": {"a": 10.154, "b": 5.889, "c": 10.242, "beta": 109.96}, "sites": [["Ba", "2a", 0, 0, 0], ["Ba", "2a", 0.1534, 0, 0.4643], ["Ba", "2a", 0.4137, 0, 0.2434], ["Ba", "2a", 0.567, 0, 0.7117], ["Yb", "2a", 0.2835, 0, 0.8555], ["Ru", "2a", 0.6986, 0, 0.0936], ["Ru", "2a", 0.7832, 0, 0.3539], ["Ru", "2a", 0.8682, 0, 0.6173], ["O", "2a", 0.0603, 0, 0.7343], ["O", "2a", 0.5062, 0, 0.9759], ["O", "2a", 0.6691, 0, 0.4764], ["O", "2a", 0.9002, 0, 0.2337], ["O", "4b", 0.1606, 0.2664, 0.2227], ["O", "4b", 0.2483, 0.262, 0.9901], ["O", "4b", 0.3186, 0.2631, 0.721], ["O", "4b", 0.4033, 0.2661, 0.4875]], "relaxed_in": "r²SCAN", "starting_structure": "a guess, made by putting other elements into another crystal's structure, and relaxing or resizing it with learned potentials"}, "ground_state": {"method": "r²SCAN", "program": "dft", "energy_above_hull_meV_per_atom": 0, "magnetic_order": "antiferromagnetic"}, "notes_on_the_results": {"notes": ["The conductivity would be 17% higher without four-phonon scattering, and 1% lower in the relaxation-time approximation.", "Our own correction for the longest sound waves, which phono3py's mesh samples poorly, gives 9% of the conductivity.", "The grains' walls are taken to scatter every phonon. The conductivity in grains includes 0.47 W/(m K) of tunnelling, which was calculated again with the walls' scattering added to the modes' widths. The values by axis within one grain include tunnelling.", "Tunnelling isn't calculated again for the mean values without four-phonon scattering and with one isotope of each element, but is held at 0.47 W/(m K).", "By the fitted force constants, the lowest optical mode at Γ is 63 cm⁻¹, moving the atoms mostly along b, with 48% of its kinetic energy on O (19% on O7 and 15% on O6), 33% on Ba (14% on Ba4) and 19% on Ru (11% on Ru3); and the lowest mode of the waves that double the cell, at q = (0, 0, 1/2), is 29 cm⁻¹, moving the atoms mostly along a, with 33% of its kinetic energy on Ba (15% on Ba1 and 15% on Ba4), 24% on Yb, 23% on O and 21% on Ru (11% on Ru1). Under 40 cm⁻¹ the fit can be off by tens of cm⁻¹, and can hide a weak instability. A mode can be low because its atoms are heavy, so these shares needn't show which atom is held most loosely.", "At 600 K its phonons are strongly damped. Heat then also shifts their frequencies, which is left out, and can change the value by a third or more.", "The fitted force constants give no imaginary phonon.", "Its stability wasn't tested further by a spectrum from frozen waves.", "The remaining notes are on the crystal's structure and ground state.", "The crystal's relaxation began in space group R-3m with 20 atoms in the primitive cell, and didn't keep that symmetry.", "The ground state's band edges weren't searched for again with spin–orbit coupling, so its gap with that may be too wide."]}, "run_times": {"this_property": ["Drawing of randomly displaced supercells: 4 s on 4 vCPUs (AMD EPYC).", "r²SCAN single point, 68 runs (spin-polarised): from 2.4 min (120 atoms, 12 k-points) to 33 min (200 atoms, 12 k-points) on 16 vCPUs, summing to 17 h.", "r²SCAN single point, 6 runs (spin-polarised): from 7.8 min (160 atoms, 18 k-points) to 28 min (200 atoms, 32 k-points) on 32 vCPUs (Intel Xeon), summing to 1.8 h.", "phono3py and FourPhonon, phonon Boltzmann transport with three-phonon scattering and randomly sampled four-phonon processes, after a fit of force constants to given forces (20 atoms, 350 three-phonon q-points): 13 min on 16 vCPUs (AMD EPYC).", "Together these used 326 vCPU-hours."]}}